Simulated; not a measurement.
{"formula": "Cd5(BO3)3F", "space_group": "Cm", "property": "piezoelectric response", "method": {"name": "r²SCAN, from the Berry phases and stresses of strained cells, the Born charges and the vibrations at Γ, at 0 K", "program": "dft", "known_error": "In our tests of r²SCAN on three crystals like wurtzite, d₃₃ was 2 to 20% from the measured one, and a soft crystal's coefficients, or those whose electrons' and atoms' parts largely cancel, can be much further off."}, "notes": ["The coefficients are the independent ones of one domain, in Voigt's notation, with x along a and y in the plane of a and b. e is for a held strain, and d for a free crystal. Both change sign in the inverted crystal.", "The remaining notes are on the crystal's structure and ground state.", "The gap of an oxide of Zn, Cd, In or tetravalent Sn in r²SCAN is often half the real one."], "structure": {"cell": {"a": 8.039, "b": 15.888, "c": 3.431, "beta": 99.59}, "sites": [["Cd", "2a", 0, 0, 0], ["Cd", "4b", 0.1076, 0.3813, 0.2874], ["Cd", "4b", 0.2296, 0.1765, 0.6274], ["B", "2a", 0.3512, 0, 0.6775], ["B", "4b", 0.4106, 0.3032, 0.0453], ["O", "2a", 0.1794, 0, 0.5796], ["O", "4b", 0.0497, 0.1448, 0.0613], ["O", "4b", 0.2552, 0.3263, 0.8391], ["O", "4b", 0.4215, 0.2273, 0.2394], ["O", "4b", 0.4373, 0.0753, 0.7259], ["F", "2a", 0.7947, 0, 0.395]], "relaxed_in": "r²SCAN", "starting_structure": "a measured one from the Crystallography Open Database"}, "values": {"largest_longitudinal_e_C_per_m2": 1.12, "largest_longitudinal_d_pC_per_N": 11.6, "largest_shear_d_pC_per_N": 21.3, "size_of_hydrostatic_d_pC_per_N": 6.9, "largest_longitudinal_g_mV_m_per_N": 81.3, "largest_thickness_coupling_k2_percent": 5.7, "largest_shear_thickness_coupling_k2_percent": 10.2, "largest_clamped_film_e31f_C_per_m2": 1.16, "largest_harvesting_figure_GPa": 12.8, "e_C_per_m2": {"e11": 0.33, "e12": 0.61, "e13": 0.04, "e15": 0.03, "e24": 0.27, "e26": 0.78, "e31": 0.56, "e32": 1.04, "e33": 0.07, "e35": -0.13}, "d_pC_per_N": {"d11": 1.4, "d12": 5.3, "d13": -3.4, "d15": 0.1, "d24": 10.4, "d26": 18.6, "d31": 2.9, "d32": 9.0, "d33": -6.0, "d35": -5.4}, "elastic_constants_GPa": {"C11": 177, "C12": 80.1, "C13": 103, "C22": 148, "C23": 84.9, "C33": 162, "C44": 18.3, "C55": 33.6, "C66": 39.6, "C15": 12.9, "C25": 6.0, "C35": 5.9, "C46": 4.5}}, "ground_state": {"method": "r²SCAN", "program": "dft", "energy_above_hull_meV_per_atom": 1, "magnetic_order": "none"}, "notes_on_the_results": {"notes": ["The longitudinal e is largest in size along (x, y, z) = (0.54, 0.78, 0.32), at +1.12 C/m². Of that, −0.22 comes from the electrons with the atoms held, and +1.34 from the atoms' shifts.", "A plate's most nearly longitudinal thickness vibration has a coupling k² of up to 5.7%, with the plate's normal along (x, y, z) = (0.52, 0.79, 0.34). Along it, the static permittivity with the cell held is 14.5, and the stiffness against stretching is 161 GPa. A shear thickness vibration's k² is up to 10.2%, with the normal along b. Its motion is along (x, y, z) = (0.98, 0.00, 0.22), with an e of 0.82 C/m² in size and a stiffness at zero field of 40.5 GPa. The static permittivity along that normal is 16.6.", "In a film that its substrate holds in the plane, the transverse coefficient e₃₁,f, which is the charge on its faces for a stretch in the plane, is up to 1.16 C/m² in size, with the film's normal along (x, y, z) = (0.44, 0.00, 0.90). With that normal, e₃₁,f is +1.16 C/m² for a stretch along (x, y, z) = (0.00, 1.00, 0.00), against +0.54 for one across that. Of the +1.16, −0.27 comes from the electrons with the atoms held, and +1.43 from the atoms' shifts. The harvesting figure e₃₁,f²/ε is up to 12.8 GPa, with the normal along (x, y, z) = (0.39, 0.00, 0.92), where e₃₁,f is 1.15 C/m² in size and the film's relative permittivity is 11.8.", "In size, the largest longitudinal d is 11.6 pC/N, along (x, y, z) = (0.50, 0.82, 0.28). The largest voltage coefficient g of a plate with electrodes on its faces, which is d over the free crystal's permittivity, both along its normal, is 81.3 mV m/N, along (x, y, z) = (0.60, 0.76, 0.24). The largest shear coefficient of any cut is 21.3 pC/N in size, with the field along b, and the shear in a plane that contains the field. The hydrostatic coefficient, which is the polarisation that an equal pressure on all sides gives, is 6.9 pC/N in size."]}, "run_times": {"this_property": ["r²SCAN DFPT Γ-point phonons, permittivity and Born charges with their ground state (18 atoms, 81 k-points, further k-points of its own for the field's response): 60 s on 16 vCPUs (AMD EPYC).", "r²SCAN single point with Berry-phase polarisation, 9 runs (18 atoms, 63 k-points): 25 to 37 s each on 4 vCPUs (Intel Xeon), summing to 4.6 min.", "Together these used 34 vCPU-minutes."]}}